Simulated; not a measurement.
{"material": "amorphous SiO₂/largely crystalline HfO₂ with an oxide layer of 75% Tc and 25% Zr", "family": "dipole layers between amorphous silica and largely crystalline hafnia", "design": {"dopant": "Tc", "codopant": "Zr", "share": 25}, "added_cations_1e14_per_cm2": {"Tc": 5.44, "Zr": 1.81}, "method": "Learned potentials made this structure. NEP89 quenched the two films, and PET-MAD relaxed them, and then, with every mass set to 25 u, melted the middle of the stack at 5000 K, held it at 3200 K for 4.5 ps, cooled it to 1400 K in 9 ps and then to 100 K, and relaxed it. r²SCAN at 500 eV (PAW, Γ point, dipole correction) then relaxed it for up to 12 steps, towards 0.12 eV/Å. Atoms tagged 0 stayed where the potentials put them, and those tagged 2 moved as one body. The undoped stacks' and crystalline oxides' values were calculated beforehand in the DFT code, with the same PAW files. A threshold shift is the vacuum step of a blank, which is the same stack with a layer of HfO₂, less this stack's. In trials with Tc alone, no chain of bonds joined the silica to the hafnia in 8 of 11 cells. The shift of such a cell is that of two separate faces with the oxide between them, and not of a bonded gate stack.", "check_against_measurements": "This method missed its check: for six elements, differences between mean shifts were 0.32 V off, where 0.25 was allowed and predicting no change gives 0.44. That supports a large change's direction, and not its size. The other quantities are unchecked. No measured shift was compared for Tc. No measured shift was compared for Zr.", "limits": "There is no silicon channel, gate metal or fixed charge, and the layer was put at the interface by hand. The potentials have no explicit long-range electrostatics. PET-MAD's energies favour large dipoles more than r²SCAN's do, so it probably exaggerates differences between layers. The slab's free faces can set its gap. The melt's height is fixed by an assumed volume for each oxide, which the added thickness mostly repeats.", "note": "This is one small glass. Its step scatters from glass to glass by 0.6 to 1.2 V, depending on the layer, so only the mean of many is a prediction. A state's shares are as the DFT code divides it among the atoms, and another division would give other shares.", "zero_of_the_shifts": "The blank only adds HfO₂ to HfO₂, which should shift nothing, yet its vacuum step lies 0.26 ± 0.05 V from that of the stack with no layer, for an unknown cause. So the zero of these shifts is unsure by about that much, and those from the blank were mostly more negative than the measured ones. This layer's mean shift is negative from the blank and positive from the stack with no layer, so the calculation doesn't show which way it moves a threshold.", "r2SCAN": {"vacuum_step_hafnia_less_silica_eV": -1.974, "slab_gap_eV": 0.643, "highest_filled_state_shares": {"O": 0.94, "Si": 0.0, "Hf": 0.05, "Zr": 0.0, "Tc": 0.0}, "lowest_empty_state_shares": {"O": 0.49, "Si": 0.0, "Hf": 0.03, "Zr": 0.0, "Tc": 0.48}, "threshold_shift_V": -0.029, "largest_force_left_eV_per_angstrom": 0.527, "dopants": {"Tc": {"effective_coordination_number": 4.08, "oxygen_bond_angstrom": 1.733, "share_of_its_oxygens_on_Si": 0.0, "share_of_its_oxygens_on_Hf": 0.52}, "Zr": {"effective_coordination_number": 5.06, "oxygen_bond_angstrom": 2.068, "share_of_its_oxygens_on_Si": 0.2, "share_of_its_oxygens_on_Hf": 0.6}}, "Si_O_Si_bridges": 46, "oxygens_on_one_Si": 4, "O_O_bonds": 0}, "structure_from_the_learned_potentials": {"cell_angstrom": [10.5, 10.5, 32.0], "elements": "O O Si O Si Si Si O O O O Si O O O O O O O Si O Si O Si O Si Si O O Si O Si O O O O O Si O O Si O Si Si O O Si O O O O Si Si O O O Si O Si O O O O O O O O Si O Si Si O Hf O O Hf O Hf O O Hf O Hf O O O O O Hf Hf O O Hf O O O O Hf O O Hf O O O O O O O Hf Hf O O O O Hf O Hf O Hf Hf O O Hf Hf Hf O O Hf O O Hf O Hf O O O O Hf O Hf O O O O Zr O O O Tc Tc O O O O O O O Zr O O O O O O O O O O O Tc Tc Tc O O O O Tc", "tags": "011100011011011010010101011011011011110001000101111110110001100010011101221111111222212112211211212112111122122121222221122211212222211122112121111111111111111111111111111111111", "positions_angstrom": [[1.367, 3.552, 9.12], [3.384, 5.166, 10.382], [6.796, 4.99, 9.625], [4.786, 4.002, 12.27], [2.68, 0.043, 7.325], [1.785, 3.06, 7.624], [7.221, 2.867, 6.009], [4.938, 9.276, 13.065], [8.779, 8.381, 10.634], [1.906, 1.447, 7.557], [6.872, 10.024, 11.62], [3.974, 8.161, 12.401], [5.672, 4.278, 8.712], [6.526, 6.304, 21.369], [4.432, 6.61, 12.509], [3.459, 10.0, 8.671], [3.004, 2.291, 13.406], [0.466, 3.497, 6.699], [2.461, 7.602, 8.65], [1.542, 1.676, 13.727], [6.526, 1.433, 5.608], [1.046, 8.004, 13.397], [8.234, 2.994, 7.361], [7.997, 9.8, 10.528], [9.153, 5.465, 6.631], [4.621, 5.41, 11.447], [9.769, 1.662, 11.581], [6.089, 9.77, 6.842], [9.194, 0.36, 10.838], [5.899, 0.057, 12.788], [8.081, 5.749, 8.949], [10.402, 8.395, 10.718], [0.659, 1.575, 12.352], [5.876, 3.805, 6.222], [0.557, 8.417, 14.88], [0.34, 6.812, 10.648], [5.92, 5.93, 10.608], [2.263, 3.958, 10.427], [10.291, 7.312, 7.944], [7.688, 7.738, 7.419], [4.943, 3.433, 7.532], [8.629, 2.448, 12.537], [8.811, 6.591, 7.752], [9.366, 3.856, 6.479], [3.839, 0.305, 6.177], [3.766, 8.476, 10.813], [5.399, 0.698, 6.574], [3.109, 2.627, 10.844], [9.228, 5.099, 11.951], [6.335, 4.555, 17.576], [2.621, 8.194, 13.245], [0.237, 5.698, 11.842], [8.674, 3.68, 11.421], [5.242, 8.067, 8.632], [7.321, 3.821, 10.603], [0.936, 2.488, 14.98], [3.756, 8.474, 9.203], [8.5, 3.417, 5.089], [6.584, 8.789, 8.009], [5.089, 1.331, 12.188], [1.244, 4.47, 11.579], [1.533, 9.385, 7.028], [3.312, 3.668, 7.322], [7.314, 9.8, 9.058], [1.124, 5.909, 19.371], [0.505, 9.265, 9.421], [5.182, 1.82, 7.764], [0.58, 9.985, 15.289], [9.76, 2.88, 10.488], [4.035, 2.547, 12.192], [1.046, 8.33, 8.207], [0.368, 8.892, 12.187], [8.345, 9.67, 25.376], [4.847, 0.606, 26.904], [6.583, 1.45, 20.975], [1.318, 5.505, 21.578], [1.258, 1.564, 22.467], [3.085, 8.008, 22.834], [8.429, 6.733, 19.506], [1.222, 2.985, 18.949], [3.282, 2.947, 19.259], [10.092, 5.538, 25.095], [1.34, 4.419, 25.38], [3.095, 0.282, 25.092], [3.093, 5.529, 25.086], [9.798, 1.956, 17.485], [10.095, 0.287, 25.084], [8.508, 9.629, 19.586], [4.827, 0.191, 21.704], [6.595, 7.005, 26.477], [1.343, 0.604, 26.905], [8.567, 1.461, 23.052], [7.927, 0.976, 15.575], [1.34, 3.046, 26.855], [1.604, 0.123, 14.182], [1.372, 5.18, 16.674], [4.84, 3.048, 26.859], [8.383, 0.154, 21.611], [3.092, 3.004, 24.898], [6.548, 9.505, 21.46], [6.586, 7.954, 22.813], [8.342, 5.858, 26.911], [3.302, 1.502, 20.849], [4.575, 1.497, 23.06], [7.648, 2.239, 18.47], [6.792, 0.048, 16.911], [10.093, 8.261, 24.898], [6.594, 8.259, 24.894], [4.691, 5.458, 21.605], [10.094, 7.008, 26.483], [4.844, 5.856, 26.9], [4.545, 4.248, 23.148], [10.095, 3.011, 24.897], [1.224, 0.215, 19.752], [3.095, 7.003, 26.473], [3.094, 8.255, 24.89], [10.096, 1.754, 26.478], [6.596, 0.286, 25.087], [6.595, 1.752, 26.482], [3.117, 2.824, 22.745], [10.276, 9.724, 21.539], [8.345, 0.604, 26.904], [1.344, 9.669, 25.376], [3.094, 1.752, 26.483], [9.891, 2.852, 22.699], [1.38, 6.879, 23.125], [8.344, 8.3, 26.85], [8.487, 5.579, 21.474], [4.843, 8.297, 26.848], [8.346, 3.046, 26.852], [4.844, 4.414, 25.38], [6.595, 5.534, 25.088], [8.344, 4.421, 25.382], [1.15, 10.426, 16.72], [5.195, 2.063, 18.728], [8.561, 4.316, 23.094], [1.346, 8.298, 26.849], [4.845, 9.668, 25.376], [4.775, 9.374, 23.251], [10.149, 8.108, 22.84], [1.346, 5.857, 26.906], [3.088, 6.649, 21.234], [6.589, 3.007, 24.901], [4.247, 10.017, 18.328], [9.709, 2.978, 19.214], [2.627, 7.456, 17.584], [5.223, 3.914, 20.241], [6.253, 8.22, 18.699], [1.54, 0.118, 21.37], [6.513, 2.686, 19.712], [7.766, 3.974, 20.185], [10.199, 4.219, 21.046], [2.861, 4.109, 21.095], [9.488, 1.726, 20.741], [4.818, 6.909, 23.084], [3.092, 9.506, 21.322], [1.469, 9.437, 23.193], [1.227, 1.921, 16.903], [8.547, 8.213, 17.16], [6.764, 0.489, 14.092], [3.081, 2.289, 17.435], [8.358, 6.959, 22.983], [3.559, 4.924, 18.446], [7.76, 3.011, 15.639], [7.719, 5.817, 15.596], [9.556, 0.063, 15.109], [8.381, 9.359, 23.231], [4.229, 0.35, 15.716], [1.311, 4.1, 23.189], [2.167, 5.897, 17.98], [5.051, 9.915, 16.837], [7.726, 4.502, 16.617], [5.032, 8.343, 16.251], [0.605, 6.452, 13.213], [10.179, 6.748, 21.341], [9.09, 4.599, 17.682], [7.943, 8.21, 18.732]]}, "structure_after_r2SCAN": {"cell_angstrom": [10.5, 10.5, 32.0], "elements": "O O Si O Si Si Si O O O O Si O O O O O O O Si O Si O Si O Si Si O O Si O Si O O O O O Si O O Si O Si Si O O Si O O O O Si Si O O O Si O Si O O O O O O O O Si O Si Si O Hf O O Hf O Hf O O Hf O Hf O O O O O Hf Hf O O Hf O O O O Hf O O Hf O O O O O O O Hf Hf O O O O Hf O Hf O Hf Hf O O Hf Hf Hf O O Hf O O Hf O Hf O O O O Hf O Hf O O O O Zr O O O Tc Tc O O O O O O O Zr O O O O O O O O O O O Tc Tc Tc O O O O Tc", "tags": "011100011011011010010101011011011011110001000101111110110001100010011101221111111222212112211211212112111122122121222221122211212222211122112121111111111111111111111111111111111", "positions_angstrom": [[1.367, 3.552, 9.12], [3.357, 5.215, 10.371], [6.773, 5.023, 9.627], [4.751, 4.041, 12.268], [2.68, 0.043, 7.325], [1.785, 3.06, 7.624], [7.221, 2.867, 6.009], [4.932, 9.298, 13.024], [8.768, 8.414, 10.66], [1.906, 1.447, 7.557], [6.914, 10.1, 11.641], [3.946, 8.187, 12.396], [5.672, 4.278, 8.712], [5.688, 6.376, 21.072], [4.388, 6.632, 12.516], [3.459, 10.0, 8.671], [2.932, 2.328, 13.342], [0.466, 3.497, 6.699], [2.461, 7.602, 8.65], [1.434, 1.747, 13.519], [6.526, 1.433, 5.608], [1.03, 8.063, 13.394], [8.234, 2.994, 7.361], [7.995, 9.832, 10.513], [9.153, 5.465, 6.631], [4.592, 5.448, 11.436], [9.757, 1.713, 11.411], [6.089, 9.77, 6.842], [9.185, 0.414, 10.684], [5.866, 0.099, 12.754], [8.081, 5.749, 8.949], [10.39, 8.405, 10.712], [0.7, 1.57, 12.08], [5.876, 3.805, 6.222], [0.495, 8.523, 14.854], [0.318, 6.82, 10.661], [5.876, 5.98, 10.582], [2.255, 3.994, 10.411], [10.291, 7.312, 7.944], [7.688, 7.738, 7.419], [4.943, 3.433, 7.532], [8.676, 2.444, 12.463], [8.811, 6.591, 7.752], [9.366, 3.856, 6.479], [3.839, 0.305, 6.177], [3.737, 8.484, 10.81], [5.399, 0.698, 6.574], [3.122, 2.67, 10.793], [9.244, 5.112, 12.009], [5.554, 4.311, 17.527], [2.606, 8.27, 13.264], [0.245, 5.72, 11.868], [8.662, 3.729, 11.418], [5.242, 8.067, 8.632], [7.273, 3.905, 10.677], [0.641, 2.624, 14.622], [3.756, 8.474, 9.203], [8.5, 3.417, 5.089], [6.584, 8.789, 8.009], [5.048, 1.359, 12.138], [1.245, 4.487, 11.585], [1.533, 9.385, 7.028], [3.312, 3.668, 7.322], [7.314, 9.8, 9.058], [0.248, 5.934, 19.156], [0.505, 9.265, 9.421], [5.182, 1.82, 7.764], [0.392, 10.107, 15.183], [9.695, 2.984, 10.385], [4.008, 2.583, 12.157], [1.046, 8.33, 8.207], [0.352, 8.919, 12.174], [7.488, 9.675, 25.112], [3.99, 0.61, 26.639], [5.775, 1.484, 20.674], [0.473, 5.515, 21.332], [0.454, 1.504, 22.124], [2.246, 8.013, 22.59], [7.725, 6.579, 19.221], [0.471, 2.968, 18.758], [2.562, 3.106, 19.052], [9.235, 5.543, 24.83], [0.483, 4.424, 25.116], [2.238, 0.287, 24.827], [2.236, 5.534, 24.821], [9.115, 2.005, 17.096], [9.238, 0.292, 24.819], [7.743, 9.443, 19.424], [3.996, 0.273, 21.378], [5.737, 7.01, 26.212], [0.485, 0.609, 26.64], [7.768, 1.446, 22.766], [7.746, 0.968, 15.646], [0.483, 3.051, 26.59], [1.44, 0.236, 14.1], [0.612, 5.081, 16.521], [3.982, 3.052, 26.594], [7.468, 0.196, 21.307], [2.235, 3.008, 24.634], [5.688, 9.542, 21.199], [5.721, 7.982, 22.541], [7.484, 5.862, 26.646], [2.583, 1.634, 20.575], [3.764, 1.491, 22.813], [6.923, 2.151, 18.212], [6.529, -0.161, 16.837], [9.236, 8.266, 24.633], [5.736, 8.264, 24.629], [3.85, 5.508, 21.3], [9.237, 7.013, 26.218], [3.987, 5.861, 26.635], [3.731, 4.277, 22.857], [9.238, 3.016, 24.632], [0.427, 0.379, 19.522], [2.237, 7.007, 26.209], [2.237, 8.26, 24.625], [9.238, 1.759, 26.214], [5.738, 0.291, 24.822], [5.738, 1.757, 26.217], [2.36, 2.86, 22.484], [9.487, 9.684, 21.204], [7.488, 0.609, 26.64], [0.486, 9.674, 25.111], [2.237, 1.757, 26.218], [9.035, 2.89, 22.455], [0.529, 6.859, 22.888], [7.486, 8.304, 26.585], [7.616, 5.591, 21.218], [3.986, 8.302, 26.583], [7.489, 3.051, 26.587], [3.986, 4.419, 25.115], [5.738, 5.539, 24.824], [7.487, 4.426, 25.117], [0.855, 10.741, 16.599], [4.359, 2.013, 18.533], [7.704, 4.312, 22.827], [0.489, 8.303, 26.584], [3.988, 9.673, 25.111], [3.884, 9.385, 22.927], [9.263, 8.053, 22.62], [0.489, 5.862, 26.641], [2.228, 6.717, 20.982], [5.732, 3.012, 24.636], [4.064, 10.035, 18.478], [8.98, 2.97, 18.962], [1.623, 7.565, 17.322], [4.43, 3.951, 19.981], [5.755, 7.996, 18.053], [0.586, 0.039, 21.138], [5.736, 2.707, 19.346], [6.963, 3.93, 19.997], [9.364, 4.207, 20.782], [2.05, 4.19, 20.852], [8.695, 1.666, 20.423], [3.972, 6.91, 22.821], [2.141, 9.586, 21.044], [0.578, 9.414, 22.943], [0.654, 2.226, 16.585], [8.316, 8.083, 17.0], [6.608, 0.543, 14.112], [2.424, 2.78, 17.144], [7.482, 6.945, 22.758], [2.755, 5.19, 18.351], [7.106, 3.006, 15.487], [6.776, 5.784, 15.508], [9.332, 0.078, 14.986], [7.566, 9.367, 22.903], [4.081, 0.808, 16.027], [0.467, 4.049, 22.906], [1.304, 5.986, 17.775], [4.71, 10.016, 16.876], [6.912, 4.442, 16.48], [4.251, 8.646, 16.046], [0.633, 6.495, 13.23], [9.314, 6.745, 21.114], [8.315, 4.565, 17.501], [7.402, 8.067, 18.399]]}, "run_times": ["melt and quench of 2 cells with the learned potential PET-MAD, 64 runs (177 atoms): 2,389 to 5,946 s each on 4 vCPUs (AMD EPYC, Intel Xeon).", "r²SCAN relaxation, 128 runs (177 atoms): 175 to 1,146 s each on 16 vCPUs (AMD EPYC, Intel Xeon).", "HSE06 single point, 2 runs (177 atoms): 829 to 1,433 s each on 16 vCPUs (AMD EPYC, Intel Xeon)."]}